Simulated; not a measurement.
{"formula": "GaNb4Te4Se4", "space_group": "F-43m", "property": "effective masses", "method": {"name": "r²SCAN+rVV10 without spin–orbit coupling or phonons, as the bare bands' conductivity masses, averaged over each edge's carriers at 300 K", "program": "The DFT code and BoltzTraP2 26.3.1", "known_error": "We have no test on magnets or on bands as narrow as its holes', whose masses depend strongly on the functional, and whose real carriers often hop as small polarons."}, "notes": ["The distance to the next band is the least at one k-point, among the states within 0.1 eV of the edge.", "The masses are averaged over magnetic domains.", "A density-of-states mass is that of one band with both spins which would hold as many carriers.", "Spin–orbit coupling on its heavy atoms can change the masses markedly.", "The moments are held in their order, which a real crystal may have lost at 300 K. Another order, even of nearly the same energy, can halve or double a heavy mass.", "Coordinates of k are in the reciprocal axes of the conventional cell.", "The remaining notes are on the crystal's structure and ground state.", "r²SCAN+rVV10 can choose the wrong magnetic order, or give one to a crystal that really has none."], "caution": "Some of these results are doubtful; see the notes after them.", "structure": {"cell": {"a": 10.959}, "sites": [["Ga", "4a", 0, 0, 0], ["Nb", "16e", 0.4024, 0.4024, 0.4024], ["Te", "16e", 0.1356, 0.1356, 0.1356], ["Se", "16e", 0.6303, 0.6303, 0.6303]], "relaxed_in": "r²SCAN+rVV10", "starting_structure": "a calculated one, made by putting other elements into a structure from the Materials Project or the Crystallography Open Database and relaxing it with the learned potential PET-OMat"}, "values": {"electron_mass_mₑ": 1.4, "electron_density_of_states_mass_mₑ": 0.96, "effective_density_of_conduction_states_at_300_K_per_cm3": 2.4e+19, "conduction_bottom_at": "X", "distance_to_the_next_conduction_band_of_its_spin_eV": 0.3, "distance_to_the_conduction_bottom_of_the_other_spin_eV": 0.06, "hole_mass_mₑ": 4.2, "hole_density_of_states_mass_mₑ": 4.0, "effective_density_of_valence_states_at_300_K_per_cm3": 2e+20, "valence_top_at": "near k = (0.47, 0, 0)", "distance_to_the_next_valence_band_of_its_spin_eV": 0.22, "distance_to_the_valence_top_of_the_other_spin_eV": 0.17}, "ground_state": {"method": "r²SCAN+rVV10", "program": "dft", "energy_above_hull_meV_per_atom": 0, "magnetic_order": "ferromagnetic", "kind_of_order_is_decided_in_this_method": false}, "notes_on_the_results": {"notes": ["The gap of these bands, 0.30 eV, is well under HSE06's, 0.79, but HSE06 can overstate the gaps of such compounds, so either may be the nearer.", "The real crystal may be a metal, without these band edges.", "The remaining notes are on the crystal's structure and ground state.", "The magnetic order is undecided, since the lowest states are too close to rank with confidence.", "A distortion to a lower symmetry strains the crystal by up to 1.2% and shifts atoms by up to 0.09 Å, which is averaged out in the structure that is given.", "In r²SCAN+rVV10, a gap as narrow as this crystal's is often half the real one, or less."]}, "run_times": {"this_property": ["r²SCAN+rVV10 single point with band energies, 6 runs (13 atoms, 5×5×5 k-mesh, spin-polarised): from 21 s (bands at 1 k-point) to 99 s (bands at 320 k-points) on 16 vCPUs (AMD EPYC), summing to 5.8 min.", "BoltzTraP2, band interpolation and Boltzmann transport (13 atoms, 14 bands, 328 irreducible k-points): 7 s on 4 vCPUs (Intel Xeon).", "Together these used 93 vCPU-minutes."]}}